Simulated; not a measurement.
{"series": "Scattering at Rh(100), with one point defect in a cell", "what_changes": "the defect", "about": "These values are gathered from the members' own records, and the series may have further members that aren't given here. A pair of members is compared in the methods that have both. The methods disagree on it if two put it in opposite orders, each by more than any stated margin, and it's otherwise too close to tell if one is within that margin. Signs are counted likewise. A percentage is null where the mean size is within the margin. Agreement between methods doesn't show that they're right.", "quantities": [{"quantity": "drift_lost", "methods_and_checks": ["Plane-wave PAW DFT in the DFT code gave the probabilities with which the face reflects each Bloch state at the Fermi level of a half-infinite crystal into each other one. Boltzmann's equation then gave what that costs a current along the face, with the crystal's own band velocities and one mean free path for all states. Nothing is fitted. Structures were relaxed in r²SCAN (with rVV10 under a sheet), in cells about 1 nm wide, but for steps and ordered layers. A learned potential first relaxed any defects and roughness, and annealed or melted any cover that was laid at random, which may have ordered. All methods share those structures. Faces and their endings were chosen by their geometry, and not by their energies. drift_lost is 0 for a face that keeps every electron's velocity along it, and 1 for a diffuse one, and it passes 1 where electrons are turned back. One minus it is the specularity that gives a thick film the same resistivity under Fuchs' boundary condition on this crystal's own Fermi surface. That isn't the one that the free-electron formula would fit, nor the share that keeps its wavevector. The added resistivity times the thickness is for one such face on a film that is much thicker than the mean free path, and doesn't depend on that path. Both are means over the current's directions in the face, unless one is named. A point defect's cross-section is the rise in drift_lost over the flat bare face's, times the area for each defect. The atoms are frozen. Left out are roughness on scales beyond the cell, any conduction by surface states or by a covering layer itself, collisions while an electron lingers at the face, and a thin film's own quantised bands. This method missed its lab check. The main method differed from 14 measured rises in resistivity of thin single-crystal films, of 6 elemental metals, by a factor of 1.8 on average (all too low), with a guessed roughness or cover and the other face diffuse. In the one magnet it was over fourfold too low. It differed from 12 measured effects of covering or roughening a face by a factor of 2.0 on average, and on differences between one metal's covers did hardly better than predicting none. Nearly all of those measurements are from one laboratory. No compound has a firm check. Earlier calculations of scattering at faces missed too. For adsorbates in eight small cells, a cutoff of 570 eV, a thicker slab and a denser self-consistent mesh each moved drift_lost by at most 1.5%, four times the summed k-points by at most 3% (but one bare face's by 7%), and a deeper and finer relaxation by at most 6%. Cells 1.5 times as wide moved it by at most 3% for four rough faces and by +13% for an oxidised one, and raised four lone adsorbates' cross-sections by 0 to 23%. A smearing of 0.2 eV can itself change a face's reflections. Quantum wave packets, in tight-binding models fitted to DFT, were run on wide unrelaxed films 4 to 10 nm thick, with a lifetime of 15 fs. Their rise over the bulk's resistivity was the following multiple of this model's for the same finite film: 1.07 to 1.4 for rough Cu(111) and Cu(100), 1.4 to 1.6 for rough Rh(111), 1.6 to 2.4 for rough Mo(100), 0.8 to 0.9 for flat Cu(111), 1.2 to 1.3 for flat Rh(111), and 1.6 to 1.9 for flat Mo(100). On flat Cu(100) they gave a rise of 2 to 4%, where this model gives under 0.5%."], "members": [{"member": "flat and bare", "r²SCAN": 0.409, "PBEsol": 0.38, "LAK": 0.44}, {"member": "one adsorbed Al in the cell", "note": "It has one in each 116 Å².", "r²SCAN": 0.484, "PBEsol": 0.463, "LAK": 0.508}, {"member": "one adsorbed C in the cell", "note": "It has one in each 116 Å².", "r²SCAN": 0.541, "PBEsol": 0.52, "LAK": 0.562}, {"member": "one adsorbed Cl in the cell", "note": "It has one in each 116 Å².", "r²SCAN": 0.554, "PBEsol": 0.532, "LAK": 0.576}, {"member": "one adsorbed Co in the cell"}, {"member": "one adsorbed F in the cell", "note": "It has one in each 116 Å².", "r²SCAN": 0.512, "PBEsol": 0.489, "LAK": 0.539}, {"member": "one adsorbed H in the cell", "note": "It has one in each 116 Å².", "r²SCAN": 0.448, "PBEsol": 0.422, "LAK": 0.478}, {"member": "one adsorbed N in the cell", "note": "It has one in each 116 Å².", "r²SCAN": 0.563, "PBEsol": 0.544, "LAK": 0.588}, {"member": "one adsorbed O in the cell", "note": "It has one in each 116 Å².", "r²SCAN": 0.58, "PBEsol": 0.555, "LAK": 0.603}, {"member": "one adsorbed Rh in the cell", "note": "It has one in each 116 Å².", "r²SCAN": 0.574, "PBEsol": 0.554, "LAK": 0.6}, {"member": "one adsorbed Ru in the cell", "note": "It has one in each 116 Å². Its own record has a doubt.", "r²SCAN": 0.649, "PBEsol": 0.632, "LAK": 0.67}, {"member": "one adsorbed S in the cell", "note": "It has one in each 116 Å².", "r²SCAN": 0.582, "PBEsol": 0.559, "LAK": 0.604}, {"member": "one adsorbed Si in the cell", "note": "It has one in each 116 Å².", "r²SCAN": 0.522, "PBEsol": 0.503, "LAK": 0.544}, {"member": "one adsorbed Ta in the cell", "note": "It has one in each 116 Å².", "r²SCAN": 0.548, "PBEsol": 0.528, "LAK": 0.57}, {"member": "one adsorbed Ti in the cell", "note": "It has one in each 116 Å².", "r²SCAN": 0.527, "PBEsol": 0.505, "LAK": 0.55}, {"member": "one of its outermost Rh atoms missing from the cell", "note": "It has one in each 116 Å².", "r²SCAN": 0.635, "PBEsol": 0.611, "LAK": 0.661}]}]}